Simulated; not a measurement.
{"formula": "Ba3Te4O11", "space_group": "P-1", "property": "infrared spectrum", "method": {"name": "r²SCAN, from the harmonic vibrations at Γ and the Born charges", "program": "dft", "known_error": "In our tests of r²SCAN on 200 measured infrared and Raman lines of 41 crystals, half of the frequencies were within 1.6% and nine in ten within 7%, soft ones worst, but no intensity was compared with a measurement."}, "notes": ["By symmetry, the optical modes are 54Ag, seen in Raman spectra alone; and 51Au, seen in infrared spectra alone.", "Only a few kinds of bond are examined in naming a mode's motion, so it may also stretch others.", "The lines are at their harmonic, transverse frequencies. Stability away from Γ wasn't calculated. Intensities are areas, averaged over directions and for a mole of the formula as it's written. A relative one has the largest as 100, and is null where symmetry forbids the line. Only the main shares of the kinetic energy are given.", "The values leave out spin–orbit coupling.", "The remaining notes are on the crystal's structure and ground state.", "The gap in r²SCAN is typically 20 to 30% too narrow, by our tests."], "values": {"infrared_active_lines": 51, "strongest_line_cm-1": 548, "its_intensity_km_per_mol": 1576, "total_intensity_km_per_mol": 10932, "highest_polar_longitudinal_frequency_cm-1": 790, "lines": [{"frequency_cm-1": 32, "symmetry": "Au", "relative_intensity": 2, "raman_active": false, "kinetic_energy": "Ba 36%, O 35%, Te 29%"}, {"frequency_cm-1": 37, "symmetry": "Ag", "relative_intensity": null, "raman_active": true, "kinetic_energy": "Te 53%, Ba 29%, O 18%"}, {"frequency_cm-1": 49, "symmetry": "Ag", "relative_intensity": null, "raman_active": true, "kinetic_energy": "Te 51%, Ba 32%, O 17%"}, {"frequency_cm-1": 50, "symmetry": "Au", "relative_intensity": 5, "raman_active": false, "kinetic_energy": "Te 59%, Ba 22%, O 19%"}, {"frequency_cm-1": 59, "symmetry": "Ag", "relative_intensity": null, "raman_active": true, "kinetic_energy": "Ba 64%, Te 23%"}, {"frequency_cm-1": 60, "symmetry": "Au", "relative_intensity": 7, "raman_active": false, "kinetic_energy": "Te 42%, Ba 36%, O 22%"}, {"frequency_cm-1": 62, "symmetry": "Ag", "relative_intensity": null, "raman_active": true, "kinetic_energy": "Te 52%, O 30%, Ba 17%"}, {"frequency_cm-1": 64, "symmetry": "Au", "relative_intensity": 8, "raman_active": false, "kinetic_energy": "Ba 54%, Te 24%, O 21%"}, {"frequency_cm-1": 67, "symmetry": "Ag", "relative_intensity": null, "raman_active": true, "kinetic_energy": "Ba 51%, Te 34%, O 15%"}, {"frequency_cm-1": 72, "symmetry": "Ag", "relative_intensity": null, "raman_active": true, "kinetic_energy": "Te 49%, Ba 26%, O 24%"}, {"frequency_cm-1": 75, "symmetry": "Au", "relative_intensity": 0, "raman_active": false, "kinetic_energy": "Ba 47%, Te 38%"}, {"frequency_cm-1": 78, "symmetry": "Ag", "relative_intensity": null, "raman_active": true, "kinetic_energy": "Te 41%, Ba 36%, O 23%"}, {"frequency_cm-1": 80, "symmetry": "Ag", "relative_intensity": null, "raman_active": true, "kinetic_energy": "Te 45%, Ba 39%, O 17%"}, {"frequency_cm-1": 81, "symmetry": "Au", "relative_intensity": 4, "raman_active": false, "kinetic_energy": "Te 48%, Ba 30%, O 22%"}, {"frequency_cm-1": 83, "symmetry": "Au", "relative_intensity": 2, "raman_active": false, "kinetic_energy": "Ba 53%, Te 33%"}, {"frequency_cm-1": 83, "symmetry": "Ag", "relative_intensity": null, "raman_active": true, "kinetic_energy": "Ba 46%, Te 37%, O 17%"}, {"frequency_cm-1": 87, "symmetry": "Ag", "relative_intensity": null, "raman_active": true, "kinetic_energy": "Ba 53%, Te 25%, O 22%"}, {"frequency_cm-1": 88, "symmetry": "Au", "relative_intensity": 6, "raman_active": false, "kinetic_energy": "Ba 54%, Te 24%, O 22%"}, {"frequency_cm-1": 90, "symmetry": "Ag", "relative_intensity": null, "raman_active": true, "kinetic_energy": "Ba 44%, Te 31%, O 25%"}, {"frequency_cm-1": 93, "symmetry": "Ag", "relative_intensity": null, "raman_active": true, "kinetic_energy": "Te 44%, Ba 33%, O 23%"}, {"frequency_cm-1": 95, "symmetry": "Au", "relative_intensity": 2, "raman_active": false, "kinetic_energy": "Te 43%, Ba 38%, O 18%"}, {"frequency_cm-1": 100, "symmetry": "Ag", "relative_intensity": null, "raman_active": true, "kinetic_energy": "Te 46%, Ba 38%, O 16%"}, {"frequency_cm-1": 101, "symmetry": "Au", "relative_intensity": 4, "raman_active": false, "kinetic_energy": "Te 53%, O 30%, Ba 17%"}, {"frequency_cm-1": 103, "symmetry": "Ag", "relative_intensity": null, "raman_active": true, "kinetic_energy": "Te 42%, Ba 39%, O 19%"}, {"frequency_cm-1": 105, "symmetry": "Au", "relative_intensity": 0, "raman_active": false, "kinetic_energy": "Te 37%, Ba 35%, O 28%"}, {"frequency_cm-1": 108, "symmetry": "Au", "relative_intensity": 0, "raman_active": false, "kinetic_energy": "Te 54%, Ba 25%, O 22%"}, {"frequency_cm-1": 108, "symmetry": "Ag", "relative_intensity": null, "raman_active": true, "kinetic_energy": "O 41%, Te 33%, Ba 26%"}, {"frequency_cm-1": 112, "symmetry": "Au", "relative_intensity": 4, "raman_active": false, "kinetic_energy": "Ba 41%, O 39%, Te 20%"}, {"frequency_cm-1": 113, "symmetry": "Ag", "relative_intensity": null, "raman_active": true, "kinetic_energy": "Te 53%, Ba 27%, O 19%"}, {"frequency_cm-1": 118, "symmetry": "Ag", "relative_intensity": null, "raman_active": true, "kinetic_energy": "O 38%, Te 31%, Ba 31%"}, {"frequency_cm-1": 120, "symmetry": "Au", "relative_intensity": 4, "raman_active": false, "kinetic_energy": "Ba 46%, Te 29%, O 25%"}, {"frequency_cm-1": 122, "symmetry": "Ag", "relative_intensity": null, "raman_active": true, "kinetic_energy": "Te 48%, Ba 31%, O 20%"}, {"frequency_cm-1": 123, "symmetry": "Au", "relative_intensity": 3, "raman_active": false, "kinetic_energy": "Te 40%, Ba 31%, O 29%"}, {"frequency_cm-1": 124, "symmetry": "Ag", "relative_intensity": null, "raman_active": true, "kinetic_energy": "Ba 41%, Te 36%, O 23%"}, {"frequency_cm-1": 126, "symmetry": "Au", "relative_intensity": 8, "raman_active": false, "kinetic_energy": "O 48%, Ba 29%, Te 23%"}, {"frequency_cm-1": 130, "symmetry": "Ag", "relative_intensity": null, "raman_active": true, "kinetic_energy": "Ba 51%, O 25%, Te 24%"}, {"frequency_cm-1": 131, "symmetry": "Au", "relative_intensity": 13, "raman_active": false, "kinetic_energy": "Ba 52%, Te 27%, O 21%"}, {"frequency_cm-1": 132, "symmetry": "Au", "relative_intensity": 4, "raman_active": false, "kinetic_energy": "Ba 42%, Te 41%, O 18%"}, {"frequency_cm-1": 138, "symmetry": "Ag", "relative_intensity": null, "raman_active": true, "kinetic_energy": "O 54%, Ba 30%, Te 16%"}, {"frequency_cm-1": 143, "symmetry": "Ag", "relative_intensity": null, "raman_active": true, "kinetic_energy": "Ba 54%, Te 26%, O 20%"}, {"frequency_cm-1": 148, "symmetry": "Au", "relative_intensity": 4, "raman_active": false, "kinetic_energy": "O 47%, Ba 35%, Te 18%"}, {"frequency_cm-1": 153, "symmetry": "Ag", "relative_intensity": null, "raman_active": true, "kinetic_energy": "O 87%"}, {"frequency_cm-1": 158, "symmetry": "Au", "relative_intensity": 9, "raman_active": false, "kinetic_energy": "O 74%, Te 22%"}, {"frequency_cm-1": 161, "symmetry": "Au", "relative_intensity": 2, "raman_active": false, "kinetic_energy": "O 65%, Te 20%"}, {"frequency_cm-1": 162, "symmetry": "Ag", "relative_intensity": null, "raman_active": true, "kinetic_energy": "O 65%, Te 24%"}, {"frequency_cm-1": 166, "symmetry": "Au", "relative_intensity": 5, "raman_active": false, "kinetic_energy": "O 60%, Te 26%"}, {"frequency_cm-1": 166, "symmetry": "Ag", "relative_intensity": null, "raman_active": true, "kinetic_energy": "Te 50%, O 35%, Ba 15%"}, {"frequency_cm-1": 174, "symmetry": "Ag", "relative_intensity": null, "raman_active": true, "kinetic_energy": "O 87%"}, {"frequency_cm-1": 179, "symmetry": "Au", "relative_intensity": 5, "raman_active": false, "kinetic_energy": "O 50%, Te 38%"}, {"frequency_cm-1": 182, "symmetry": "Ag", "relative_intensity": null, "raman_active": true, "kinetic_energy": "O 80%, Te 15%"}, {"frequency_cm-1": 185, "symmetry": "Au", "relative_intensity": 3, "raman_active": false, "kinetic_energy": "O 84%"}, {"frequency_cm-1": 191, "symmetry": "Ag", "relative_intensity": null, "raman_active": true, "kinetic_energy": "O 91%"}, {"frequency_cm-1": 195, "symmetry": "Au", "relative_intensity": 0, "raman_active": false, "kinetic_energy": "O 89%"}, {"frequency_cm-1": 197, "symmetry": "Au", "relative_intensity": 15, "raman_active": false, "kinetic_energy": "O 76%, Te 20%"}, {"frequency_cm-1": 203, "symmetry": "Ag", "relative_intensity": null, "raman_active": true, "kinetic_energy": "O 70%, Te 19%"}, {"frequency_cm-1": 234, "symmetry": "Ag", "relative_intensity": null, "raman_active": true, "kinetic_energy": "O 93%"}, {"frequency_cm-1": 238, "symmetry": "Au", "relative_intensity": 4, "raman_active": false, "kinetic_energy": "O 88%"}, {"frequency_cm-1": 259, "symmetry": "Ag", "relative_intensity": null, "raman_active": true, "kinetic_energy": "O 91%"}, {"frequency_cm-1": 262, "symmetry": "Au", "relative_intensity": 3, "raman_active": false, "kinetic_energy": "O 84%, Te 15%"}, {"frequency_cm-1": 279, "symmetry": "Ag", "relative_intensity": null, "raman_active": true, "kinetic_energy": "O 92%"}, {"frequency_cm-1": 283, "symmetry": "Au", "relative_intensity": 22, "raman_active": false, "kinetic_energy": "O 92%"}, {"frequency_cm-1": 295, "symmetry": "Au", "relative_intensity": 31, "raman_active": false, "kinetic_energy": "O 89%"}, {"frequency_cm-1": 302, "symmetry": "Ag", "relative_intensity": null, "raman_active": true, "kinetic_energy": "O 96%"}, {"frequency_cm-1": 302, "symmetry": "Au", "relative_intensity": 14, "raman_active": false, "kinetic_energy": "O 94%"}, {"frequency_cm-1": 307, "symmetry": "Ag", "relative_intensity": null, "raman_active": true, "kinetic_energy": "O 93%"}, {"frequency_cm-1": 309, "symmetry": "Au", "relative_intensity": 20, "raman_active": false, "kinetic_energy": "O 90%"}, {"frequency_cm-1": 318, "symmetry": "Ag", "relative_intensity": null, "raman_active": true, "kinetic_energy": "O 81%, Te 18%"}, {"frequency_cm-1": 325, "symmetry": "Ag", "relative_intensity": null, "raman_active": true, "kinetic_energy": "O 85%"}, {"frequency_cm-1": 325, "symmetry": "Au", "relative_intensity": 10, "raman_active": false, "kinetic_energy": "O 90%"}, {"frequency_cm-1": 328, "symmetry": "Ag", "relative_intensity": null, "raman_active": true, "kinetic_energy": "O 91%"}, {"frequency_cm-1": 330, "symmetry": "Au", "relative_intensity": 13, "raman_active": false, "kinetic_energy": "O 91%"}, {"frequency_cm-1": 338, "symmetry": "Ag", "relative_intensity": null, "raman_active": true, "kinetic_energy": "O 92%"}, {"frequency_cm-1": 339, "symmetry": "Au", "relative_intensity": 13, "raman_active": false, "kinetic_energy": "O 90%"}, {"frequency_cm-1": 345, "symmetry": "Ag", "relative_intensity": null, "raman_active": true, "kinetic_energy": "O 92%"}, {"frequency_cm-1": 348, "symmetry": "Au", "relative_intensity": 4, "raman_active": false, "kinetic_energy": "O 95%"}, {"frequency_cm-1": 359, "symmetry": "Au", "relative_intensity": 24, "raman_active": false, "kinetic_energy": "O 85%"}, {"frequency_cm-1": 361, "symmetry": "Ag", "relative_intensity": null, "raman_active": true, "kinetic_energy": "O 90%"}, {"frequency_cm-1": 370, "symmetry": "Ag", "relative_intensity": null, "raman_active": true, "kinetic_energy": "O 91%"}, {"frequency_cm-1": 374, "symmetry": "Au", "relative_intensity": 8, "raman_active": false, "kinetic_energy": "O 93%"}, {"frequency_cm-1": 384, "symmetry": "Ag", "relative_intensity": null, "raman_active": true, "kinetic_energy": "O 91%"}, {"frequency_cm-1": 391, "symmetry": "Au", "relative_intensity": 4, "raman_active": false, "kinetic_energy": "O 90%"}, {"frequency_cm-1": 414, "symmetry": "Au", "relative_intensity": 7, "raman_active": false, "kinetic_energy": "O 93%"}, {"frequency_cm-1": 420, "symmetry": "Ag", "relative_intensity": null, "raman_active": true, "kinetic_energy": "O 95%"}, {"frequency_cm-1": 543, "symmetry": "Ag", "relative_intensity": null, "raman_active": true, "kinetic_energy": "O 95%", "motion": "stretches Te–O"}, {"frequency_cm-1": 548, "symmetry": "Au", "relative_intensity": 100, "raman_active": false, "kinetic_energy": "O 95%", "motion": "stretches Te–O"}, {"frequency_cm-1": 645, "symmetry": "Ag", "relative_intensity": null, "raman_active": true, "kinetic_energy": "O 90%", "motion": "stretches Te–O"}, {"frequency_cm-1": 647, "symmetry": "Au", "relative_intensity": 58, "raman_active": false, "kinetic_energy": "O 89%", "motion": "stretches Te–O"}, {"frequency_cm-1": 653, "symmetry": "Au", "relative_intensity": 45, "raman_active": false, "kinetic_energy": "O 89%", "motion": "stretches Te–O"}, {"frequency_cm-1": 663, "symmetry": "Ag", "relative_intensity": null, "raman_active": true, "kinetic_energy": "O 89%", "motion": "stretches Te–O"}, {"frequency_cm-1": 681, "symmetry": "Au", "relative_intensity": 20, "raman_active": false, "kinetic_energy": "O 88%", "motion": "stretches Te–O"}, {"frequency_cm-1": 690, "symmetry": "Ag", "relative_intensity": null, "raman_active": true, "kinetic_energy": "O 88%", "motion": "stretches Te–O"}, {"frequency_cm-1": 695, "symmetry": "Au", "relative_intensity": 70, "raman_active": false, "kinetic_energy": "O 88%", "motion": "stretches Te–O"}, {"frequency_cm-1": 706, "symmetry": "Au", "relative_intensity": 49, "raman_active": false, "kinetic_energy": "O 88%", "motion": "stretches Te–O"}, {"frequency_cm-1": 706, "symmetry": "Ag", "relative_intensity": null, "raman_active": true, "kinetic_energy": "O 88%", "motion": "stretches Te–O"}, {"frequency_cm-1": 718, "symmetry": "Ag", "relative_intensity": null, "raman_active": true, "kinetic_energy": "O 89%", "motion": "stretches Te–O"}, {"frequency_cm-1": 724, "symmetry": "Ag", "relative_intensity": null, "raman_active": true, "kinetic_energy": "O 88%", "motion": "stretches Te–O"}, {"frequency_cm-1": 727, "symmetry": "Au", "relative_intensity": 5, "raman_active": false, "kinetic_energy": "O 90%", "motion": "stretches Te–O"}, {"frequency_cm-1": 738, "symmetry": "Au", "relative_intensity": 10, "raman_active": false, "kinetic_energy": "O 92%", "motion": "stretches Te–O"}, {"frequency_cm-1": 740, "symmetry": "Ag", "relative_intensity": null, "raman_active": true, "kinetic_energy": "O 92%", "motion": "stretches Te–O"}, {"frequency_cm-1": 753, "symmetry": "Ag", "relative_intensity": null, "raman_active": true, "kinetic_energy": "O 92%", "motion": "stretches Te–O"}, {"frequency_cm-1": 754, "symmetry": "Au", "relative_intensity": 21, "raman_active": false, "kinetic_energy": "O 92%", "motion": "stretches Te–O"}, {"frequency_cm-1": 758, "symmetry": "Au", "relative_intensity": 9, "raman_active": false, "kinetic_energy": "O 92%", "motion": "stretches Te–O"}, {"frequency_cm-1": 766, "symmetry": "Ag", "relative_intensity": null, "raman_active": true, "kinetic_energy": "O 92%", "motion": "stretches Te–O"}, {"frequency_cm-1": 777, "symmetry": "Au", "relative_intensity": 9, "raman_active": false, "kinetic_energy": "O 91%", "motion": "stretches Te–O"}, {"frequency_cm-1": 782, "symmetry": "Ag", "relative_intensity": null, "raman_active": true, "kinetic_energy": "O 91%", "motion": "stretches Te–O"}]}, "structure": {"cell": {"a": 7.948, "b": 9.518, "c": 10.079, "alpha": 97.93, "beta": 110.9, "gamma": 103.06}, "sites": [["Ba", "2i", 0.1416, 0.4089, 0.1767], ["Ba", "2i", 0.2839, 0.5432, 0.6269], ["Ba", "2i", 0.3097, 0.015, 0.1131], ["Te", "2i", 0.0497, 0.7596, 0.2829], ["Te", "2i", 0.0776, 0.8773, 0.7029], ["Te", "2i", 0.4391, 0.1935, 0.5387], ["Te", "2i", 0.4716, 0.3078, 0.943], ["O", "2i", 0.0039, 0.0573, 0.1535], ["O", "2i", 0.0581, 0.6771, 0.1082], ["O", "2i", 0.0657, 0.602, 0.3721], ["O", "2i", 0.1474, 0.2787, 0.4129], ["O", "2i", 0.2097, 0.7601, 0.8051], ["O", "2i", 0.264, 0.3518, 0.8104], ["O", "2i", 0.334, 0.8658, 0.3606], ["O", "2i", 0.4, 0.3156, 0.1], ["O", "2i", 0.405, 0.1023, 0.8787], ["O", "2i", 0.4612, 0.6075, 0.3608], ["O", "2i", 0.4817, 0.2069, 0.372]], "relaxed_in": "r²SCAN", "starting_structure": "a measured one from the Crystallography Open Database"}, "ground_state": {"method": "r²SCAN", "program": "dft", "energy_above_hull_meV_per_atom": 0, "magnetic_order": "none"}, "notes_on_the_results": {"notes": ["The Born charges, as means over directions and each element's atoms, are 2.82 for Ba, 3.21 for Te and −1.93 for O. A line's dipole needn't follow from the mean Born charges, since their principal values run from 1.71 to 5.96 for Te and from −4.64 to −0.96 for O."]}, "run_times": {"this_property": ["r²SCAN DFPT Γ-point phonons, permittivity and Born charges with their ground state (36 atoms, 18 k-points, further k-points of its own for the field's response): 2.0 min on 16 vCPUs (AMD EPYC)."]}}